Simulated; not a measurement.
{"material": "bilayer ZrSe₂", "family": "van der Waals bilayers", "design": {"layer": "ZrSe2"}, "joint": "bilayer ZrSe₂", "method": "Two layers in vacuum, at 0 K, with their atoms and lattice relaxed in r²SCAN+rVV10 (PAW, 500 eV, and 700 eV for the lattice). They are also pressed up to 1.2 Å closer and relaxed again, and the lower minimum is kept. Stiffnesses are those between the layers' centres of mass, with each plane of atoms free to move as a whole, and that for shear is the mean of two directions. The parted layers keep the joint's lattice. Where a crystal has two unlike gaps that alternate, only one is calculated. Band gaps are found on a k-mesh, where any spin–orbit shift is r²SCAN's, and any shift to HSE06 is interpolated from a mesh that may be coarser. Energies and forces have no spin–orbit coupling or dipole correction. No other stacking, magnetic order or charge-density wave is sought.", "check_against_measurements": {"summary": "Against the shear modes of few-layer graphene, hBN and 18 stacks of chalcogenides, measured by Raman scattering or pump and probe, the mean shear stiffness was 38% off in a change between two of them, and it met the check's bar only without Bi₂Te₃ (Zhao et al., 2014), which had been set aside beforehand. It was too low in every case, and by 26 to 62% in the tellurides, among them MnBi₂Te₄ (Bartram et al., 2022), the only magnet or ternary, and one crystal's softer direction was threefold off (Froehlicher et al., 2017). Against breathing modes the normal stiffness was too low in 17 of 20 crystals, and most of its error is from Bi₂Te₃ and MnBi₂Te₄, whose measurements others contradict. The gap was 0.15 Å wider on average than 26 bulk crystals' (Crystallography Open Database), or 0.08 Å without the four whose outermost atoms are pnictogens. The work of separation missed its bar, and at 0.19 J/m² off in a change did no better than predicting none.", "properties": {"shear stiffness": {"bar": "met", "least_change_taken_as_resolved": "40%"}, "normal stiffness": {"bar": "missed, with an error in a change of 76% on all 20 crystals, against a bar of 28%, and 104% for predicting no change", "least_change_taken_as_resolved": "80%"}, "gap between the layers": {"bar": "missed, with an error in a change of 0.33 Å, against a bar of 0.15, and 0.64 for predicting no change", "least_change_taken_as_resolved": "0.35 Å"}}, "failed": {"work of separation": "an error in a change of 0.19 J/m², against a bar of 0.10 and 0.19 for predicting no change"}}, "start": "The layers began as they lie in a measured crystal (the Crystallography Open Database's entry 1539555; Physica 4, 286, 1924). Their gap began at 3.10 Å. Once relaxed, they were pressed 1.2 Å closer and relaxed again, which led to the same energy, within 0.002 J/m².", "spins": "The calculation has no spin polarisation.", "k_mesh": [16, 16], "values": {"normal_stiffness_GPa_per_nm": 60.1, "breathing_mode_per_cm": 31.9, "breathing_mode_share_of_rigid_motion": 1.0, "shear_stiffness_GPa_per_nm": 17.4, "shear_modes_per_cm": [17.2, 17.2], "gap_between_outermost_nuclei_angstrom": 3.065, "nearest_atoms": "Se–Se", "nearest_distance_angstrom": 3.77, "work_of_separation_J_per_m2": 0.289, "rigid_pull_angstrom_and_J_per_m2": [[-0.357, 0.0581], [-0.177, 0.0117], [0.003, 0.0], [0.183, 0.0085], [0.363, 0.0279], [0.543, 0.0521], [0.723, 0.0776], [0.903, 0.1022], [1.083, 0.125]], "one_layer_as_it_lies_in_the_joint": {"method": "HSE06 plus r²SCAN's spin–orbit shift", "band_gap_eV": 1.06}, "bilayer": {"method": "HSE06 plus r²SCAN's spin–orbit shift", "band_gap_eV": 0.98}}, "structure_before_relaxing": {"lattice_angstrom": [[3.798, 0.0, 0.0], [-1.899, 3.2892, 0.0], [0.0, 0.0, 25.92]], "symbols": ["Zr", "Se", "Se", "Zr", "Se", "Se"], "positions_angstrom": [[0.0, 0.0, 9.864], [1.899, 1.096, 8.316], [0.0, 2.193, 11.412], [0.0, 0.0, 16.056], [1.899, 1.096, 14.508], [0.0, 2.193, 17.604]], "layer": [0, 0, 0, 1, 1, 1]}, "structure": {"lattice_angstrom": [[3.7907, 0.0, 0.0], [-1.8954, 3.2829, 0.0], [0.0, 0.0, 25.92]], "symbols": ["Zr", "Se", "Se", "Zr", "Se", "Se"], "positions_angstrom": [[0.0, 0.0, 9.859], [1.895, 1.094, 8.292], [0.0, 2.189, 11.426], [0.0, 0.0, 16.058], [1.895, 1.094, 14.491], [0.0, 2.189, 17.625]], "layer": [0, 0, 0, 1, 1, 1]}, "run_times": ["r²SCAN+rVV10 relaxation of the lattice in the DFT code, 2 runs (6 atoms): 40 to 192 s each on 4 vCPUs (AMD EPYC).", "r²SCAN+rVV10 relaxation, 3 runs (3 to 6 atoms): 8 to 10 s each on 4 vCPUs (AMD EPYC).", "r²SCAN+rVV10 single points, 6 runs (6 atoms): 50 to 306 s each on 4 vCPUs (AMD EPYC).", "r²SCAN+rVV10 band edges, 4 runs (3 to 6 atoms): 2 to 7 s each on 16 vCPUs (AMD EPYC, Intel Xeon).", "r²SCAN spin–orbit band edges, 2 runs (3 to 6 atoms): 8 to 55 s each on 16 vCPUs (AMD EPYC, Intel Xeon).", "HSE06 band edges, 2 runs (3 to 6 atoms): 13 s each on 16 vCPUs (AMD EPYC, Intel Xeon)."]}